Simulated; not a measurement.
{"material": "amorphous Ge₂₀Ag₁₁Se₄₇S₂₂", "family": "infrared chalcogenide glasses", "design": {"base": "Se", "second": "S", "second_percent": 22, "third": "Ge", "third_percent": 20, "fourth": "Ag", "fourth_percent": 11}, "nominal_atomic_percent": {"Ag": 11.0, "Ge": 20.0, "S": 22.0, "Se": 47.0}, "method": "One cell of this glass, which learned potentials quenched from the melt and DFT then relaxed. One cell's values scatter about the glass's. The melts were cooled under a load, which was chosen to bring six trial glasses near their measured densities. So fast a quench leaves more disorder than a real glass has, and the composition may really crystallise or unmix. VASP then calculated the cells in r²SCAN+rVV10 at one k-point, without spin. A cell counts as relaxed if no force is over 0.15 eV/Å. A learned potential proposes how the ions follow a strain or a field, and directions in which it slides are pinned. That can leave one cell's modulus a fifth too high. The moduli are Voigt's averages, an upper bound. Neighbours are counted within 0.4 Å of the sum of their covalent radii but not across four-membered rings, and their means are over the atoms. The mean bond length averages each kind of bond's median. The formation energy is from the elements' crystals and molecules, whose runs had their own cutoff and k-meshes, with no correction. The electrons' responses are plain r²SCAN's. The spectrum is of independent electrons on a finer mesh, with the empty bands raised by HSE06's shift. Tauc's line is fitted where α is 100,000 to 400,000 per cm. The index is at 1550 nm, from that spectrum alone. The index leaves out the defects' absorption, below the Tauc gap or under 0.25 eV in r²SCAN. A nearly gapless cell's index can be a fifth from the others'.", "check_against_measurements": {"summary": "Against measurements on chalcogenide films and glasses, this method's mean error, and its root-mean-square error in a change, were: density 3% low and 4% (32 cases, and 1 with no value); Young's modulus 14% low and 20% (32 cases); index 7% high and 11% (18 cases); dielectric constant κ 4% high and 24% (8 cases, and 2 with no value); Tauc gap 22% low and 29% (27 cases). Over amorphous materials of all sorts, they were 1% high and 2% for 50 bond lengths, and 1% high and 13% for 53 coordination numbers. Between like materials the Tauc gap did no better than predicting no change. There were too few cases to judge dielectric constant κ. No formation energy or thermal conductivity was compared.", "properties": {"density": {"bar": "met", "least_change_taken_as_resolved": "10%"}, "Young's modulus": {"bar": "missed, with an error in a change of 20%, against a bar of 13% and 44% for predicting no change", "least_change_taken_as_resolved": "22%"}, "refractive index": {"bar": "missed, with an error in a change of 11%, against a bar of 3.5% and 22% for predicting no change", "least_change_taken_as_resolved": "13%"}, "mean bond length": {"bar": "missed, with an error in a change of 2.7% among films, against a bar of 2% and 22% for predicting no change", "least_change_taken_as_resolved": "4%"}, "mean coordination number": {"bar": "missed, with an error in a change of 13% (15% among films), against a bar of 10% and 69% for predicting no change", "least_change_taken_as_resolved": "17%"}}, "failed": {"Tauc gap, between like materials": "an error in a change of 29%, against a bar of 9% and 24% for predicting no change"}}, "atoms_in_the_cell": {"Ag": 10, "Ge": 20, "S": 22, "Se": 47}, "density_g_per_cm3": 4.298, "youngs_modulus_gpa": 17.551, "mean_coordination": 2.808, "mean_bond_length_angstrom": 2.41, "formation_energy_ev_per_atom": -0.106, "refractive_index": 2.658, "tauc_gap_ev": 1.386, "bulk_modulus_gpa": 14.842, "shear_modulus_gpa": 6.735, "hse06_gap_between_levels_at_gamma_ev": 0.413, "failures": ["It gave no response to a field. Its gap in r²SCAN is under 0.25 eV, which is too narrow for a finite field."], "structure_from_the_learned_potential": {"cubic_cell_side_angstrom": 13.692, "positions_angstrom": {"Ag": [[5.12, 9.406, 0.81], [7.707, 9.828, 2.464], [5.116, 9.991, 7.115], [4.788, 2.683, 13.58], [1.322, 4.171, 7.129], [11.919, 13.107, 0.485], [9.744, 12.867, 5.062], [1.492, 2.26, 9.522], [8.997, 4.087, 1.734], [6.629, 10.52, 11.658]], "Ge": [[8.437, 7.428, 13.069], [11.927, 13.367, 10.141], [1.85, 3.902, 1.632], [13.573, 4.215, 12.53], [10.017, 4.96, 11.935], [12.404, 1.907, 6.725], [9.375, 3.339, 5.44], [3.164, 10.459, 10.839], [2.674, 5.828, 0.372], [4.819, 4.704, 4.753], [11.062, 9.793, 0.293], [5.428, 8.019, 4.175], [6.946, 13.558, 12.974], [1.009, 9.153, 13.302], [1.536, 10.552, 5.53], [0.337, 13.421, 4.116], [7.105, 5.914, 7.148], [9.777, 1.483, 11.314], [4.693, 4.491, 9.457], [4.993, 0.814, 9.992]], "S": [[8.411, 1.572, 13.045], [0.566, 1.42, 5.558], [1.582, 8.915, 11.136], [3.601, 11.187, 12.957], [0.35, 4.284, 3.262], [3.224, 5.871, 10.422], [6.391, 6.035, 9.248], [12.59, 8.354, 13.172], [13.653, 0.596, 2.144], [9.476, 8.367, 1.17], [6.515, 13.024, 10.801], [11.944, 11.004, 1.797], [2.64, 9.865, 7.243], [0.93, 6.124, 12.702], [10.257, 1.387, 6.324], [13.285, 11.248, 6.418], [11.52, 4.355, 13.484], [5.998, 4.109, 6.553], [1.036, 2.657, 13.602], [7.141, 12.713, 5.323], [1.202, 9.148, 3.826], [12.385, 12.006, 4.732]], "Se": [[12.452, 4.168, 6.93], [2.416, 12.312, 4.189], [9.957, 7.214, 11.205], [10.227, 0.493, 2.632], [7.931, 11.518, 0.103], [10.576, 4.311, 3.682], [3.453, 2.395, 2.467], [4.691, 5.158, 13.194], [12.493, 11.212, 11.083], [6.304, 8.099, 12.521], [8.144, 1.549, 2.536], [6.548, 12.219, 7.318], [11.981, 2.275, 2.908], [2.822, 0.361, 10.982], [3.549, 6.681, 4.818], [6.637, 4.823, 3.195], [2.31, 12.271, 9.509], [10.477, 8.162, 7.035], [10.739, 8.923, 4.802], [7.35, 2.289, 4.684], [5.845, 2.867, 10.796], [8.947, 10.402, 4.744], [3.067, 7.275, 8.734], [6.155, 6.923, 2.21], [5.031, 9.508, 9.832], [0.858, 6.739, 7.901], [10.52, 10.071, 8.361], [1.56, 11.425, 0.142], [8.051, 5.025, 13.287], [3.344, 2.87, 4.799], [5.06, 0.493, 7.653], [13.202, 6.3, 9.715], [9.89, 11.11, 12.293], [5.189, 10.187, 3.361], [13.23, 6.281, 2.703], [9.605, 13.492, 9.657], [6.915, 8.107, 6.088], [13.375, 0.43, 8.445], [9.37, 5.15, 7.03], [2.631, 8.085, 1.092], [13.227, 3.9, 10.194], [12.023, 1.029, 12.134], [13.659, 7.48, 4.67], [3.439, 3.058, 7.983], [9.674, 3.497, 10.114], [12.72, 9.75, 9.278], [5.205, 0.322, 0.664]]}}, "structure_relaxed_by_dft": {"cubic_cell_side_angstrom": 13.898, "positions_angstrom": {"Ag": [[5.13, 9.235, 0.742], [7.963, 9.921, 2.423], [4.509, 11.32, 7.765], [5.186, 3.077, 0.918], [1.263, 4.224, 7.412], [12.21, 12.946, 13.885], [9.797, 13.04, 5.231], [1.67, 2.517, 9.813], [9.398, 4.398, 1.986], [6.508, 10.664, 12.207]], "Ge": [[8.515, 7.475, 13.3], [12.232, 13.569, 10.123], [1.702, 4.071, 1.662], [13.796, 4.336, 12.706], [10.213, 5.003, 12.299], [12.569, 1.969, 6.846], [9.574, 3.4, 5.49], [3.18, 10.865, 11.256], [2.696, 5.901, 0.337], [4.877, 4.577, 4.694], [11.171, 9.914, 0.225], [5.76, 7.784, 4.001], [7.145, 0.059, 13.169], [0.99, 9.324, 13.527], [1.375, 10.744, 5.739], [0.257, 13.692, 4.289], [7.242, 5.728, 6.97], [10.126, 1.483, 11.537], [4.781, 4.71, 9.425], [5.226, 1.114, 10.247]], "S": [[8.814, 1.569, 13.318], [0.334, 1.732, 5.369], [1.711, 9.177, 11.393], [3.573, 11.473, 13.399], [0.024, 4.444, 3.119], [3.356, 6.027, 10.551], [6.219, 6.382, 8.843], [12.736, 8.566, 13.225], [13.746, 0.417, 2.154], [9.61, 8.47, 1.163], [6.736, 13.5, 10.992], [12.103, 11.177, 1.698], [2.429, 10.145, 7.536], [0.936, 6.267, 12.885], [10.483, 1.376, 6.308], [13.244, 11.397, 6.5], [11.791, 4.445, 13.773], [6.142, 3.903, 6.402], [1.007, 2.771, 13.81], [7.243, 12.708, 5.647], [1.364, 9.295, 4.022], [12.472, 12.263, 4.806]], "Se": [[12.625, 4.212, 7.19], [2.327, 12.582, 4.542], [10.048, 7.219, 11.458], [10.218, 13.865, 2.503], [8.017, 11.791, 0.078], [10.716, 4.75, 4.05], [3.058, 2.301, 2.544], [4.484, 4.923, 13.17], [12.652, 11.362, 11.019], [6.379, 8.086, 12.62], [8.496, 1.569, 2.523], [6.704, 12.602, 7.704], [11.988, 1.65, 2.559], [3.043, 0.699, 11.311], [3.841, 6.681, 4.925], [6.489, 4.511, 2.902], [2.313, 12.772, 10.007], [10.887, 8.041, 6.798], [11.067, 9.177, 4.676], [7.656, 2.13, 4.656], [6.152, 3.232, 10.722], [9.193, 10.531, 4.781], [3.024, 7.433, 8.873], [5.969, 6.635, 1.928], [5.087, 10.121, 10.116], [0.829, 6.849, 8.102], [10.665, 9.629, 8.44], [1.46, 11.593, 0.279], [8.281, 5.073, 13.711], [3.22, 2.893, 4.812], [5.165, 0.676, 7.904], [13.356, 6.435, 9.922], [9.913, 11.255, 12.494], [5.501, 9.996, 3.256], [13.312, 6.534, 2.764], [9.882, 13.82, 9.775], [7.62, 7.548, 5.48], [13.693, 0.513, 8.465], [9.301, 4.72, 7.492], [2.573, 8.186, 1.129], [13.462, 4.004, 10.364], [12.418, 0.956, 12.19], [0.134, 7.56, 4.765], [3.495, 3.238, 8.04], [9.939, 3.56, 10.457], [12.937, 9.794, 9.304], [5.435, 0.504, 0.66]]}}, "run_times": ["melt and quench on the learned potential PET-MAD-S 1.6 (with VASP's single points, to correct its pressure), 6 runs (95 to 101 atoms): 5,587 to 6,709 s each on 4 vCPUs (AMD EPYC).", "r²SCAN+rVV10 relaxation in VASP, 6 runs (95 to 101 atoms): 235 to 2,123 s each on 16 vCPUs (AMD EPYC, Intel Xeon).", "r²SCAN response to a field in VASP, 2 runs (95 to 101 atoms): 1,617 to 6,698 s each on 16 vCPUs (AMD EPYC).", "r²SCAN+rVV10 force constants in VASP, 2 runs (95 to 101 atoms): 601 to 650 s each on 16 vCPUs (AMD EPYC).", "r²SCAN+rVV10 elastic constants in VASP, 6 runs (95 to 101 atoms): 727 to 1,254 s each on 16 vCPUs (AMD EPYC, Intel Xeon).", "HSE06 levels in VASP, 4 runs (95 to 101 atoms): 205 to 1,360 s each on 16 vCPUs (AMD EPYC, Intel Xeon).", "r²SCAN optical spectrum in VASP, 4 runs (95 to 101 atoms): 519 to 1,057 s each on 16 vCPUs (AMD EPYC).", "r²SCAN response to a field in VASP, with no result, 2 runs: 177 to 188 s each on 16 vCPUs (AMD EPYC)."]}